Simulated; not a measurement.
{"formula": "Cs2Bi2PaTe6", "space_group": "C2/m", "property": "orbital make-up of the electronic states", "method": {"name": "r²SCAN+rVV10, with Löwdin's projections of the states", "program": "our DFT code", "known_error": "In our tests on 61 crystals, our DFT code and VASP agreed within 0.05 eV on a centre and 1 point on a share nine times in ten, but another choice of orbitals often changes a share by 10 to 60% of itself, and typically moves a centre by 0.1 eV, or by 0.3 for an early metal's d and 0.7 for a metal's p."}, "notes": ["Our DFT code projects the states on free atoms' orbitals, made orthogonal by Löwdin's method, and our own script averages over energy, so counts and shares are approximate.", "A shell's centre is the mean energy of the middle 80% of its filled states, over all its element's atoms, and its marks are the means around their 10% and 90% points. Its count includes its share of the bonds, so a formally empty shell has one too.", "In reality the 5f states of Pa are much changed by spin–orbit coupling and by correlation, which are left out, so their figures are only a rough guide.", "The shares of the highest filled and the lowest empty state are means over any states that are degenerate with them. Those within 0.3 eV can differ, since a flatter band nearby can outweigh that state.", "The rest of the states lies in shells that aren't named, such as most elements' outer s, or in no orbital, as between the atoms. Most metals' empty p shells aren't projected on, so their neighbours' counts and shares take in part of that weight.", "The empty d shell of Cs isn't projected on, so the other atoms' shares take in part of that weight.", "The d shell of Pa is wide enough to take in part of the neighbours' states, so its weight in the filled states can be too high.", "These states are calculated without spin–orbit coupling, which would split Bi 6p, Cs 5p and Te 5p, and could mix or swap the make-up of the band edges.", "The remaining notes are on the crystal's structure and ground state.", "Few compounds of Pa have been made, so a missing competing phase is likelier than usual.", "A partly filled 5f shell has several states in r²SCAN, and a calculation can end in one that is up to 0.1 eV per atom above the lowest, with another gap and another ranking of the magnetic orders.", "The ground state's band edges weren't searched for again with spin–orbit coupling, so its gap with that may be too wide. The ground state's two gaps alone don't show whether spin–orbit coupling has inverted the bands.", "With moments on an open 5f shell, the gap in r²SCAN+rVV10 was typically one to two thirds of HSE06's in our tests, both without spin–orbit coupling, which may narrow them.", "With spin–orbit coupling a gap in r²SCAN+rVV10 is usually too narrow, unless the bands are inverted, so it needn't be nearer the real one than the gap without.", "r²SCAN+rVV10 can choose the wrong magnetic order, or give one to a crystal that really has none."], "caution": "The crystal's structure or ground state is in some doubt; see the notes after the results.", "structure": {"cell": {"a": 7.777, "b": 13.489, "c": 9.458, "beta": 106.33}, "sites": [["Cs", "4g", 0, 0.1671, 0], ["Bi", "4h", 0, 0.331, 0.5], ["Pa", "2c", 0, 0, 0.5], ["Te", "4i", 0.2659, 0, 0.3081], ["Te", "8j", 0.2326, 0.1636, 0.6941]], "relaxed_in": "r²SCAN+rVV10", "starting_structure": "a calculated one from the Alexandria database"}, "values": {"filled_shells": {"Cs 5p": {"electrons_per_atom": 6.0, "centre_eV": -9.47, "lower_mark_eV": -9.8, "upper_mark_eV": -9.2}, "Bi 6s": {"electrons_per_atom": 2.0, "centre_eV": -11.18, "lower_mark_eV": -13.0, "upper_mark_eV": -4.7}, "Bi 6p": {"electrons_per_atom": 2.5, "centre_eV": null, "lower_mark_eV": null, "upper_mark_eV": -2.8}, "Pa 6d": {"electrons_per_atom": 2.5, "centre_eV": null, "lower_mark_eV": null, "upper_mark_eV": -1.7}, "Pa 5f": {"electrons_per_atom": 1.8, "centre_eV": -0.67, "lower_mark_eV": -2.2, "upper_mark_eV": 0.0}, "Te 5s": {"electrons_per_atom": 1.8, "centre_eV": -10.87, "lower_mark_eV": -12.1, "upper_mark_eV": -8.8}, "Te 5p": {"electrons_per_atom": 4.6, "centre_eV": -2.36, "lower_mark_eV": -4.1, "upper_mark_eV": -1.4}}, "shares_within_0.3_eV_of_the_valence_band_top_percent": {"Pa 5f": 99}, "shares_within_0.3_eV_of_the_conduction_band_bottom_percent": {"Pa 5f": 67, "Bi 6p": 13, "Te 5p": 12, "Pa 6d": 2, "Te 5s": 1, "the rest": 5}, "shares_of_the_highest_filled_state_percent": {"Pa 5f": 99}, "shares_of_the_lowest_empty_state_percent": {"Pa 5f": 42, "Bi 6p": 29, "Te 5p": 19, "Te 5s": 2, "the rest": 8}}, "ground_state": {"method": "r²SCAN+rVV10", "program": "our DFT code", "energy_above_hull_meV_per_atom": 19, "magnetic_order": "antiferromagnetic"}, "notes_on_the_results": {"notes": ["Part of Bi 6p lies far down, among the s bands, which pull its lower mark down to −9.3 eV, and can pull its centre too, which comes out at −4.12 eV, so neither is given as a value.", "Part of Pa 6d lies far down, among the s bands, which pull its lower mark down to −11.1 eV, and can pull its centre too, which comes out at −3.70 eV, so neither is given as a value.", "Energies are from the valence-band top, and states are counted down to −12 eV, or −17 for Cs 5p, Bi 6s, Bi 6p, Pa 6d, Te 5s and Te 5p. A shell may have gaps between its marks, so its centre is a mean and needn't be a level. Weight in a distant band can pull a mark far out, and the centre too.", "The highest energy at which Cs 5p holds most of the states is −8.97 eV, with no empty range between that and the next filled states.", "The remaining notes are on the crystal's structure and ground state.", "The ground state's moments on protactinium are the spins alone, without the orbital moments that spin–orbit coupling brings. The real moments on protactinium, and their order, may be quite different, or they may vanish."]}, "run_times": {"this_property": ["Our DFT code, r²SCAN+rVV10 single point with density of states (22 atoms, 48 k-points, 240-point k-mesh for the density of states, spin-polarised): 12 min on 16 vCPUs (Intel Xeon)."]}}